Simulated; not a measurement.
{"material": "amorphous SiO₂/largely crystalline HfO₂ with an oxide layer of 75% Ti and 25% Y", "family": "dipole layers between amorphous silica and largely crystalline hafnia", "design": {"dopant": "Ti", "codopant": "Y", "share": 25}, "added_cations_1e14_per_cm2": {"Ti": 5.44, "Y": 1.81}, "method": "Learned potentials made this structure. NEP89 quenched the two films, and PET-MAD relaxed them, and then, with every mass set to 25 u, melted the middle of the stack at 5000 K, held it at 3200 K for 4.5 ps, cooled it to 1400 K in 9 ps and then to 100 K, and relaxed it. r²SCAN at 500 eV (PAW, Γ point, dipole correction) then relaxed it for up to 12 steps, towards 0.12 eV/Å. Atoms tagged 0 stayed where the potentials put them, and those tagged 2 moved as one body. The undoped stacks' and crystalline oxides' values were calculated beforehand in the DFT code, with the same PAW files. A threshold shift is the vacuum step of a blank, which is the same stack with a layer of HfO₂, less this stack's.", "check_against_measurements": "This method missed its check: for six elements, differences between mean shifts were 0.32 V off, where 0.25 was allowed and predicting no change gives 0.44. That supports a large change's direction, and not its size. The other quantities are unchecked. Measured with Ti alone, in other stacks: about +0.25 V for 1 nm of its oxide (Maeng et al., Applied Physics Letters 96, 082905, 2010). Measured with Y alone, in other stacks: −0.14 V for 0.1 nm of its oxide, and −0.22 V for 0.7 nm (Zheng et al., IEEE Transactions on Electron Devices, 2022).", "limits": "There is no silicon channel, gate metal or fixed charge, and the layer was put at the interface by hand. The potentials have no explicit long-range electrostatics. PET-MAD's energies favour large dipoles more than r²SCAN's do, so it probably exaggerates differences between layers. The slab's free faces can set its gap. The melt's height is fixed by an assumed volume for each oxide, which the added thickness mostly repeats.", "note": "This is one small glass. Its step scatters from glass to glass by 0.6 to 1.2 V, depending on the layer, so only the mean of many is a prediction. A state's shares are as the DFT code divides it among the atoms, and another division would give other shares.", "zero_of_the_shifts": "The blank only adds HfO₂ to HfO₂, which should shift nothing, yet its vacuum step lies 0.26 ± 0.05 V from that of the stack with no layer, for an unknown cause. So the zero of these shifts is unsure by about that much, and those from the blank were mostly more negative than the measured ones. This layer's mean shift is negative from the blank and positive from the stack with no layer, so the calculation doesn't show which way it moves a threshold.", "threshold_shift_of_all_cells_V": {"mean": -0.105, "standard_error": 0.063, "cells": 127, "mean_from_the_stack_with_no_layer": 0.158}, "r2SCAN": {"vacuum_step_hafnia_less_silica_eV": -1.323, "slab_gap_eV": 2.934, "highest_filled_state_shares": {"Si": 0.0, "O": 0.95, "Hf": 0.05, "Ti": 0.0, "Y": 0.0}, "lowest_empty_state_shares": {"Si": 0.01, "O": 0.19, "Hf": 0.01, "Ti": 0.79, "Y": 0.01}, "threshold_shift_V": -0.371, "largest_force_left_eV_per_angstrom": 0.109, "dopants": {"Ti": {"effective_coordination_number": 4.35, "oxygen_bond_angstrom": 1.868, "share_of_its_oxygens_on_Si": 0.56, "share_of_its_oxygens_on_Hf": 0.36}, "Y": {"effective_coordination_number": 5.83, "oxygen_bond_angstrom": 2.283, "share_of_its_oxygens_on_Si": 0.54, "share_of_its_oxygens_on_Hf": 0.38}}, "Si_O_Si_bridges": 39, "oxygens_on_one_Si": 18, "O_O_bonds": 0}, "structure_from_the_learned_potentials": {"cell_angstrom": [10.5, 10.5, 29.0], "elements": "Si O O O O O Si O O O O O Si Si O Si O O O Si O O O Si O Si Si Si O O Si Si O Si Si Si O O O Si Si O Si O O Si O O O O O Si O Si O O O O Si O Si O Si O O O O O O O O O O O O O O O Hf Hf O O O O O Hf Hf Hf Hf O O O O O O O Hf O Hf Hf O Hf O Hf Hf O O O O O Hf O O O O O O Hf O O O Hf O O Hf Hf O Hf O O Hf O Hf Hf O Hf O O O O O O Hf Hf Ti O Ti O O O Ti O O Y O O O Ti O Y Ti O Ti O O O O", "tags": "11011111001111111000010010000111011000100000100000101010101000101110011111122212122121211121221121222221222111211212211212111112221221221112221111111111111111111111111", "positions_angstrom": [[0.77, 0.851, 11.109], [3.353, 7.819, 10.076], [5.498, 1.942, 7.767], [7.461, 9.228, 11.668], [8.795, 1.747, 12.925], [2.684, 9.657, 13.461], [3.172, 6.28, 9.586], [2.952, 2.725, 14.31], [8.62, 5.064, 6.667], [3.021, 6.167, 7.973], [1.446, 1.755, 12.294], [8.366, 4.018, 11.359], [6.142, 9.496, 10.774], [8.39, 3.333, 12.831], [9.179, 5.724, 16.025], [4.583, 4.472, 11.464], [1.831, 5.685, 10.298], [2.45, 4.68, 5.764], [6.457, 4.384, 7.996], [3.416, 8.642, 6.228], [3.221, 0.674, 7.407], [8.095, 5.797, 9.306], [1.993, 8.897, 7.024], [6.089, 3.212, 6.945], [6.494, 5.363, 14.945], [8.752, 9.887, 7.289], [2.376, 6.126, 6.458], [6.188, 8.374, 7.779], [5.011, 3.895, 5.941], [3.846, 1.611, 9.874], [0.741, 6.862, 10.566], [5.016, 1.728, 10.992], [9.232, 0.253, 5.99], [8.397, 5.599, 10.887], [10.162, 5.107, 14.862], [0.744, 7.982, 7.551], [3.233, 3.182, 7.76], [9.786, 8.64, 7.462], [0.719, 7.649, 9.141], [7.53, 5.58, 7.783], [8.826, 3.444, 6.568], [0.48, 1.343, 7.607], [0.002, 1.269, 6.048], [3.533, 9.895, 5.198], [3.002, 8.169, 15.83], [3.462, 3.5, 6.16], [7.404, 2.807, 6.097], [4.726, 8.61, 7.161], [8.807, 0.345, 8.608], [3.287, 2.171, 5.254], [4.414, 5.403, 10.163], [3.953, 1.818, 8.309], [4.216, 1.431, 12.426], [2.821, 0.724, 5.801], [9.863, 6.241, 11.082], [9.991, 2.781, 5.64], [6.152, 0.652, 10.651], [9.069, 2.975, 8.11], [4.194, 7.096, 15.555], [6.768, 6.92, 7.361], [9.789, 1.638, 8.667], [0.836, 6.633, 6.62], [2.839, 2.412, 12.746], [7.237, 9.408, 7.115], [4.797, 9.225, 11.673], [0.098, 1.88, 10.042], [10.024, 10.411, 11.476], [3.229, 7.18, 5.547], [1.272, 0.677, 5.286], [5.124, 5.189, 12.802], [6.978, 3.158, 13.674], [6.158, 8.689, 9.379], [8.953, 3.287, 18.063], [7.757, 7.515, 14.651], [6.066, 1.964, 15.847], [10.085, 5.307, 23.753], [2.027, 5.313, 23.792], [7.596, 3.565, 21.984], [2.135, 0.118, 19.722], [0.88, 0.057, 23.373], [0.556, 1.422, 19.364], [10.122, 3.556, 21.796], [2.029, 8.806, 23.792], [6.909, 5.318, 18.186], [4.829, 5.319, 23.734], [2.214, 9.904, 15.372], [3.46, 8.812, 22.258], [10.053, 1.775, 17.542], [4.884, 1.28, 17.389], [5.906, 10.126, 18.268], [4.831, 1.818, 23.736], [8.249, 1.835, 20.213], [10.122, 7.059, 21.796], [4.87, 7.064, 21.776], [7.392, 6.351, 11.944], [2.06, 5.185, 20.127], [8.713, 5.314, 22.28], [3.321, 10.458, 18.122], [8.712, 1.815, 22.28], [0.88, 7.059, 23.375], [7.598, 7.066, 21.985], [6.12, 0.067, 23.368], [4.829, 8.816, 23.732], [4.414, 8.467, 18.398], [0.881, 3.558, 23.375], [2.342, 0.059, 21.974], [4.869, 3.562, 21.78], [6.115, 2.192, 18.729], [8.918, 0.122, 18.145], [5.338, 7.424, 16.715], [6.122, 3.566, 23.367], [9.351, 4.257, 13.742], [5.758, 7.628, 19.508], [7.269, 5.316, 23.797], [0.824, 9.183, 19.306], [2.344, 3.562, 21.978], [10.085, 8.815, 23.752], [9.839, 8.656, 18.099], [3.207, 8.829, 20.189], [2.031, 1.808, 23.792], [7.098, 0.076, 13.991], [6.122, 7.066, 23.365], [1.24, 3.31, 17.869], [3.748, 2.908, 16.8], [7.548, 6.972, 19.587], [7.311, 6.323, 16.52], [8.017, 7.78, 17.719], [3.461, 1.811, 22.26], [7.272, 1.818, 23.802], [7.594, 0.068, 21.986], [1.43, 3.299, 19.907], [7.269, 8.818, 23.798], [3.46, 5.314, 22.26], [7.436, 0.153, 19.496], [2.341, 7.062, 21.973], [8.712, 8.817, 22.279], [10.378, 6.899, 18.83], [3.807, 5.566, 15.444], [1.26, 1.233, 16.198], [4.868, 0.065, 21.779], [10.089, 1.808, 23.749], [10.12, 0.055, 21.793], [1.65, 7.131, 19.716], [7.521, 3.572, 19.294], [8.644, 10.29, 12.624], [4.017, 0.182, 15.617], [9.61, 7.868, 14.815], [2.943, 2.004, 20.146], [0.078, 8.759, 16.215], [1.322, 7.858, 11.72], [6.442, 6.496, 13.518], [2.937, 7.151, 18.292], [9.65, 9.286, 13.741], [4.987, 9.923, 13.798], [8.323, 5.234, 20.256], [1.971, 10.342, 10.641], [5.014, 7.648, 14.144], [7.552, 1.664, 14.787], [8.975, 1.644, 15.813], [4.911, 3.803, 14.879], [2.003, 2.972, 16.189], [0.86, 4.187, 15.394], [2.75, 8.933, 11.455], [5.577, 3.233, 11.037], [8.356, 8.857, 20.075], [0.129, 6.53, 14.158], [3.178, 3.737, 11.881]]}, "structure_after_r2SCAN": {"cell_angstrom": [10.5, 10.5, 29.0], "elements": "Si O O O O O Si O O O O O Si Si O Si O O O Si O O O Si O Si Si Si O O Si Si O Si Si Si O O O Si Si O Si O O Si O O O O O Si O Si O O O O Si O Si O Si O O O O O O O O O O O O O O O Hf Hf O O O O O Hf Hf Hf Hf O O O O O O O Hf O Hf Hf O Hf O Hf Hf O O O O O Hf O O O O O O Hf O O O Hf O O Hf Hf O Hf O O Hf O Hf Hf O Hf O O O O O O Hf Hf Ti O Ti O O O Ti O O Y O O O Ti O Y Ti O Ti O O O O", "tags": "11011111001111111000010010000111011000100000100000101010101000101110011111122212122121211121221121222221222111211212211212111112221221221112221111111111111111111111111", "positions_angstrom": [[0.825, 0.762, 11.04], [3.403, 7.744, 10.081], [5.498, 1.942, 7.767], [7.55, 9.092, 11.573], [8.86, 1.593, 12.805], [2.741, 9.535, 13.38], [3.192, 6.22, 9.58], [3.016, 2.586, 14.252], [8.62, 5.064, 6.667], [3.021, 6.167, 7.973], [1.496, 1.628, 12.258], [8.429, 3.917, 11.291], [6.194, 9.425, 10.76], [8.445, 3.18, 12.74], [9.252, 5.56, 15.923], [4.61, 4.363, 11.409], [1.845, 5.636, 10.283], [2.45, 4.68, 5.764], [6.457, 4.384, 7.996], [3.416, 8.642, 6.228], [3.221, 0.674, 7.407], [8.146, 5.763, 9.279], [1.993, 8.897, 7.024], [6.089, 3.212, 6.945], [6.573, 5.178, 14.858], [8.752, 9.887, 7.289], [2.376, 6.126, 6.458], [6.188, 8.374, 7.779], [5.011, 3.895, 5.941], [3.893, 1.539, 9.862], [0.76, 6.82, 10.55], [5.079, 1.641, 10.961], [9.232, 0.253, 5.99], [8.45, 5.505, 10.844], [10.234, 4.928, 14.778], [0.744, 7.982, 7.551], [3.233, 3.182, 7.76], [9.786, 8.64, 7.462], [0.726, 7.619, 9.134], [7.53, 5.58, 7.783], [8.826, 3.444, 6.568], [0.48, 1.343, 7.607], [0.002, 1.269, 6.048], [3.533, 9.895, 5.198], [3.035, 7.959, 15.68], [3.462, 3.5, 6.16], [7.404, 2.807, 6.097], [4.726, 8.61, 7.161], [8.807, 0.345, 8.608], [3.287, 2.171, 5.254], [4.425, 5.316, 10.129], [3.953, 1.818, 8.309], [4.287, 1.338, 12.395], [2.821, 0.724, 5.801], [9.894, 6.178, 11.077], [9.991, 2.781, 5.64], [6.231, 0.576, 10.642], [9.069, 2.975, 8.11], [4.242, 6.899, 15.454], [6.768, 6.92, 7.361], [9.789, 1.638, 8.667], [0.836, 6.633, 6.62], [2.894, 2.29, 12.688], [7.237, 9.408, 7.115], [4.866, 9.153, 11.663], [0.118, 1.839, 10.041], [10.107, 10.275, 11.377], [3.229, 7.18, 5.547], [1.272, 0.677, 5.286], [5.16, 5.042, 12.759], [7.029, 2.976, 13.574], [6.154, 8.637, 9.368], [9.072, 3.066, 17.945], [7.829, 7.352, 14.557], [6.106, 1.707, 15.714], [10.203, 5.051, 23.625], [2.146, 5.056, 23.664], [7.714, 3.308, 21.856], [2.224, -0.131, 19.623], [0.998, -0.199, 23.245], [0.669, 1.195, 19.24], [10.241, 3.3, 21.668], [2.147, 8.55, 23.664], [7.014, 5.087, 18.063], [4.948, 5.062, 23.606], [2.238, 9.702, 15.286], [3.579, 8.555, 22.13], [10.148, 1.541, 17.419], [4.948, 1.054, 17.295], [5.992, 9.894, 18.14], [4.949, 1.562, 23.608], [8.364, 1.586, 20.081], [10.24, 6.802, 21.668], [4.989, 6.807, 21.648], [7.406, 6.237, 11.865], [2.218, 4.938, 20.002], [8.831, 5.058, 22.152], [3.397, 10.216, 18.02], [8.831, 1.558, 22.152], [0.999, 6.803, 23.247], [7.716, 6.81, 21.857], [6.239, -0.19, 23.24], [4.948, 8.56, 23.604], [4.517, 8.247, 18.303], [1.0, 3.302, 23.247], [2.46, -0.198, 21.846], [4.988, 3.306, 21.652], [6.251, 1.94, 18.581], [9.034, -0.121, 18.009], [5.401, 7.234, 16.601], [6.241, 3.309, 23.239], [9.399, 4.076, 13.682], [5.867, 7.38, 19.383], [7.388, 5.06, 23.669], [0.92, 8.934, 19.206], [2.463, 3.306, 21.85], [10.204, 8.558, 23.624], [9.952, 8.412, 17.988], [3.321, 8.581, 20.066], [2.15, 1.552, 23.664], [7.194, -0.114, 13.886], [6.241, 6.81, 23.236], [1.337, 3.11, 17.777], [3.839, 2.699, 16.728], [7.654, 6.732, 19.483], [7.373, 6.144, 16.427], [8.123, 7.568, 17.624], [3.58, 1.555, 22.132], [7.391, 1.562, 23.674], [7.712, -0.188, 21.858], [1.55, 3.056, 19.794], [7.388, 8.561, 23.67], [3.579, 5.057, 22.132], [7.551, -0.081, 19.352], [2.46, 6.805, 21.845], [8.83, 8.561, 22.151], [10.505, 6.642, 18.679], [3.876, 5.364, 15.362], [1.338, 1.043, 16.107], [4.987, -0.192, 21.651], [10.208, 1.552, 23.621], [10.239, -0.202, 21.665], [1.768, 6.871, 19.575], [7.636, 3.334, 19.166], [8.735, 10.133, 12.532], [4.048, -0.026, 15.557], [9.684, 7.687, 14.697], [3.062, 1.748, 20.019], [0.182, 8.575, 16.1], [1.345, 7.816, 11.699], [6.488, 6.334, 13.446], [3.03, 6.933, 18.141], [9.748, 9.127, 13.651], [5.071, 9.767, 13.785], [8.436, 4.984, 20.128], [2.034, 10.277, 10.554], [5.067, 7.478, 14.062], [7.617, 1.476, 14.682], [9.043, 1.431, 15.702], [4.998, 3.619, 14.802], [2.094, 2.795, 16.106], [0.914, 3.993, 15.317], [2.784, 8.876, 11.428], [5.628, 3.15, 10.972], [8.475, 8.619, 19.949], [0.206, 6.339, 14.057], [3.209, 3.615, 11.812]]}, "run_times": ["melt and quench of 2 cells with the learned potential PET-MAD, 64 runs (167 atoms): 3,027 to 7,310 s each on 4 vCPUs (AMD EPYC, Intel Xeon).", "r²SCAN relaxation, 128 runs (167 atoms): 113 to 884 s each on 16 vCPUs (AMD EPYC, Intel Xeon).", "HSE06 single point, 4 runs (167 atoms): 478 to 940 s each on 16 vCPUs (AMD EPYC, Intel Xeon)."]}